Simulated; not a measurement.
{"formula": "Sc2O2Te", "space_group": "I4/mmm", "property": "Seebeck coefficient against doping and temperature", "of": {"carriers": "holes"}, "method": {"name": "Boltzmann equation at a constant relaxation time, on HSE06's bands with spin–orbit coupling, as our own script fitted them to its levels and r²SCAN's", "program": "The DFT code and BoltzTraP2 26.3.1", "known_error": "In our tests on 16 doped crystals with gaps under 1 eV in r²SCAN, it missed 66 measured coefficients by 20 μV/K in the median, and nine in ten by under 70."}, "notes": ["BoltzTraP2 interpolated the bands from 694 k-points that symmetry leaves distinct, and misses further points near the edges by about 1 meV.", "The undoped values hang on the gap, and the coefficient above all on the assumption that electrons and holes have the same relaxation time. At 300 K they hold only for a perfect crystal, since a real one's defects can outnumber so few carriers. At 300 K the coefficient can be tens of μV/K off, since the sums count no state over 18 kT from the Fermi level.", "Each mass is that of one parabolic band with as many holes and the same conductivity or Seebeck coefficient. Those are of the holes alone, and count the undoped crystal's own among them.", "While one sign of carrier conducts, the coefficient depends on how the relaxation time changes with energy, and not on its length. The second set of values has scattering in proportion to the density of states, which in doped crystals missed measurements by more, nearly always falling short, and sometimes had the wrong sign.", "The highest power factor is sought among the dopings of 10¹⁷ to 10²¹ per cm³ that give the coefficient the carriers' own sign, and leave the Fermi level within 0.5 eV of the gap.", "Doping only moves the Fermi level in the static crystal's bands, which is crude at 10²¹ per cm³. Phonon drag and polarons are left out, and whether the crystal can be so doped or so heated isn't calculated."], "caution": "Some of these results are doubtful; see the notes after them.", "structure": {"cell": {"a": 3.712, "c": 11.776}, "sites": [["Sc", "4e", 0, 0, 0.3325], ["O", "4d", 0, 0.5, 0.25], ["Te", "2a", 0, 0, 0]], "relaxed_in": "r²SCAN", "starting_structure": "a calculated one from the Alexandria database"}, "values": {"net_doping_per_cm3": [1e+18, 1e+19, 1e+20, 1e+21], "seebeck_coefficient_microvolt_per_K": {"300 K": [598, 400, 203, 42], "600 K": [426, 454, 265, 81], "900 K": [244, 322, 297, 113]}, "seebeck_coefficient_with_scattering_by_density_of_states_microvolt_per_K": {"300 K": [582, 384, 193, 37], "600 K": [395, 442, 254, 70], "900 K": [202, 290, 282, 96]}, "seebeck_coefficient_by_axis_microvolt_per_K": {"a": {"300 K": [598, 400, 203, 42], "600 K": [425, 454, 265, 81], "900 K": [243, 321, 297, 113]}, "c": {"300 K": [586, 388, 193, 37], "600 K": [570, 449, 254, 73], "900 K": [438, 424, 290, 105]}}, "conductivity_over_relaxation_time_1e18_per_ohm_m_s": {"300 K": [0.076, 0.76, 7.5, 71], "600 K": [0.16, 0.75, 7.3, 69], "900 K": [1.1, 1.4, 7.2, 68]}, "conductivity_over_relaxation_time_by_axis_1e18_per_ohm_m_s": {"a": {"300 K": [0.11, 1.1, 11, 100], "600 K": [0.24, 1.1, 11, 100], "900 K": [1.7, 2.2, 11, 100]}, "c": {"300 K": [0.0028, 0.028, 0.27, 2.1], "600 K": [0.0047, 0.025, 0.24, 2.1], "900 K": [0.028, 0.041, 0.23, 2.0]}}, "undoped_seebeck_coefficient_microvolt_per_K": {"300 K": 526, "600 K": 306, "900 K": 232}, "undoped_seebeck_coefficient_with_scattering_by_density_of_states_microvolt_per_K": {"300 K": 489, "600 K": 265, "900 K": 189}, "undoped_seebeck_coefficient_by_axis_microvolt_per_K": {"a": {"300 K": 522, "600 K": 304, "900 K": 230}, "c": {"300 K": 964, "600 K": 575, "900 K": 439}}, "undoped_conductivity_over_relaxation_time_1e18_per_ohm_m_s": {"300 K": 0.0003, "600 K": 0.13, "900 K": 1.1}, "undoped_conductivity_over_relaxation_time_by_axis_1e18_per_ohm_m_s": {"a": {"300 K": 0.00044, "600 K": 0.19, "900 K": 1.7}, "c": {"300 K": 8.5e-06, "600 K": 0.0033, "900 K": 0.027}}, "undoped_carriers_of_each_sign_per_cm3": {"300 K": 2900000000000000.0, "600 K": 1.3e+18, "900 K": 1.2e+19}, "fermi_level_below_the_valence_band_top_eV": {"300 K": [-0.12, -0.06, 0.01, 0.18], "600 K": [-0.25, -0.17, -0.04, 0.17], "900 K": [-0.27, -0.24, -0.1, 0.16]}, "conductivity_mass_in_electron_masses": {"300 K": [0.37, 0.37, 0.37, 0.4], "600 K": [0.38, 0.38, 0.38, 0.41], "900 K": [0.39, 0.39, 0.4, 0.42]}, "seebeck_mass_in_electron_masses": {"300 K": [2.2, 2.2, 2.1, 1.4], "600 K": [1.8, 1.8, 1.8, 1.4], "900 K": [1.6, 1.6, 1.6, 1.4]}, "highest_power_factor_over_relaxation_time_1e10_W_per_m_K2_s": {"300 K": 32, "600 K": 64, "900 K": 96}, "doping_at_that_power_factor_per_cm3": {"300 K": 2e+20, "600 K": 3e+20, "900 K": 5e+20}, "seebeck_coefficient_at_that_power_factor_microvolt_per_K": {"300 K": 165, "600 K": 168, "900 K": 166}, "gap_of_these_bands_eV": 0.55}, "ground_state": {"method": "r²SCAN", "program": "dft", "energy_above_hull_meV_per_atom": 47, "magnetic_order": "none"}, "notes_on_the_results": {"notes": ["The bands are r²SCAN's, corrected by a fit to HSE06's own levels at 52 k-points. Near the edges the fit misses a point that is left out of it by about 1 meV, on average.", "The bands have a gap of 0.55 eV, against a gap of 0.36 eV in r²SCAN with spin–orbit coupling.", "Within 0.3 eV of their top, the valence bands have maxima at a point near k = (0.45, 0, 0.01) (4 valleys). Here k is in the reciprocal axes of the conventional cell. Valleys with a barrier of under 15 meV between them count as one.", "The undoped crystal's own electrons and holes change the coefficient by 10 μV/K or more up to 10¹⁸ per cm³ at 600 K and up to 10¹⁹ at 900 K, and the second set's often at heavier doping and lower temperature too. Those values hang on the gap, and on giving electrons and holes the same relaxation time.", "The values without an axis are for grains of all orientations side by side. It can conduct under 5% as well along c as it does at best, so the coefficient there is of little use, and a few carriers of the other sign can set it.", "The remaining notes are on the crystal's structure and ground state.", "Learned potentials relaxed some other structures of this formula and put them higher, and DFT didn't calculate them, so one may still be lower.", "In r²SCAN, a gap as narrow as this crystal's is often half the real one, or less."]}, "run_times": {"this_property": ["r²SCAN+SOC single point with band energies, 4 runs (5 atoms, 243 k-points): from 13 s (bands at 20 k-points) to 21 s (bands at 60 k-points) on 4 vCPUs (Intel Xeon), summing to 69 s.", "r²SCAN+SOC single point with band energies, 5 runs (5 atoms, 243 k-points): from 10 s to 29 s (both of those: bands at 126 k-points) on 16 vCPUs, summing to 80 s.", "Gaussian-process model of a hybrid's correction to the bands, 3 runs: 1 to 2 s each on 4 vCPUs (Intel Xeon), summing to 4 s.", "HSE06+SOC single point with band energies, 2 runs (5 atoms, 147 k-points, light settings): 18 s (bands at 14 k-points) and 21 s (bands at 18 k-points) on 16 vCPUs (AMD EPYC).", "BoltzTraP2, band interpolation and Boltzmann transport (5 atoms, 3 bands, 694 irreducible k-points): 27 s on 4 vCPUs (Intel Xeon).", "BoltzTraP2, band interpolation and search for valleys (5 atoms, 3 bands, 694 irreducible k-points): 26 s on 4 vCPUs (Intel Xeon).", "Together these used 40 vCPU-minutes."]}}